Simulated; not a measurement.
{"formula": "C11H12N4", "space_group": "P-1", "property": "Bader charges", "method": {"name": "r²SCAN+rVV10, with Bader's analysis of the density", "program": "our DFT code", "known_error": "In our tests on over 100 crystals, our DFT code's and VASP's mean charges of an element differed by 0.01 e in the median, and by about 0.3 e at most, in perchlorates, where our DFT code's match a calculation with all the electrons."}, "notes": ["Sites are numbered by element in the order of the structure's list, and are given only where an element's atoms differ by 0.05 e or more.", "A Bader charge is not an oxidation state: in a salt it's usually smaller, and in an alloy it also counts how the atoms share the space.", "Our own script averages the atoms' charges, and gives any maximum of the density on a bond between two like atoms of a non-metal or metalloid to those atoms.", "The remaining notes are on the crystal's structure and ground state.", "In a crystal of molecules, the gap in r²SCAN+rVV10 was typically 35 to 45% narrower than by G₀W₀ in our tests."], "structure": {"cell": {"a": 6.943, "b": 7.533, "c": 9.594, "alpha": 80.71, "beta": 85.61, "gamma": 85.59}, "sites": [["C", "2i", 0.1145, 0.242, 0.1387], ["C", "2i", 0.1506, 0.2934, -0.0071], ["C", "2i", 0.1525, 0.065, 0.2009], ["C", "2i", 0.2004, 0.5301, 0.5941], ["C", "2i", 0.2243, 0.1677, 0.9095], ["C", "2i", 0.2285, 0.937, 0.1177], ["C", "2i", 0.2648, 0.9886, 0.9708], ["C", "2i", 0.2768, 0.7507, 0.1771], ["C", "2i", 0.286, 0.4381, 0.4748], ["C", "2i", 0.3494, 0.2428, 0.5085], ["C", "2i", 0.3475, 0.8554, 0.8886], ["H", "2i", 0.0598, 0.3415, 0.2042], ["H", "2i", 0.0809, 0.4544, 0.6488], ["H", "2i", 0.1247, 0.4327, 0.9449], ["H", "2i", 0.1262, 0.0232, 0.3137], ["H", "2i", 0.1483, 0.6682, 0.5563], ["H", "2i", 0.2288, 0.166, 0.5605], ["H", "2i", 0.2532, 0.2067, 0.7966], ["H", "2i", 0.3095, 0.5307, 0.6707], ["H", "2i", 0.3783, 0.8904, 0.7753], ["H", "2i", 0.4003, 0.1899, 0.412], ["H", "2i", 0.4051, 0.5142, 0.1216], ["H", "2i", 0.4666, 0.2229, 0.5811], ["N", "2i", 0.2479, 0.6922, 0.3127], ["N", "2i", 0.3089, 0.5113, 0.3441], ["N", "2i", 0.3557, 0.6422, 0.0827], ["N", "2i", 0.3936, 0.6902, 0.9426]], "relaxed_in": "r²SCAN+rVV10", "starting_structure": "a measured one from the Crystallography Open Database"}, "values": {"mean_charges_e": {"C": 0.2, "H": 0.09, "N": -0.83}, "charges_of_unlike_sites_e": {"C1": -0.03, "C2": -0.03, "C3": -0.01, "C4": -0.06, "C5": -0.02, "C6": -0.01, "C7": -0.01, "C8": 1.11, "C9": 0.7, "C10": -0.04, "C11": 0.63, "H1": 0.07, "H2": 0.04, "H3": 0.06, "H4": 0.08, "H5": 0.05, "H6": 0.01, "H7": 0.06, "H8": 0.05, "H9": 0.07, "H10": 0.03, "H11": 0.51, "H12": 0.06, "N1": -0.83, "N2": -0.88, "N3": -0.85, "N4": -0.76}, "mean_basin_volumes_Å3": {"C": 9.6, "H": 6.5, "N": 13.7}}, "ground_state": {"method": "r²SCAN+rVV10", "program": "our DFT code", "energy_above_hull_meV_per_atom": 234, "magnetic_order": "none"}, "notes_on_the_results": {"notes": ["The basins leave out 3% of the cell, where the density is under 0.001 electrons per bohr³.", "The remaining notes are on the crystal's structure and ground state.", "Its volume ends 8% smaller than in the measured structure from which it began. The calculation leaves out thermal and zero-point expansion."]}, "run_times": {"this_property": ["Our DFT code, r²SCAN+rVV10 single point with Bader charges (54 atoms, 80 k-points): 24 s on 16 vCPUs (AMD EPYC)."]}}